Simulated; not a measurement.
{"subject": "a clean grain boundary", "material": "Mo (bcc)", "boundary": "Σ85 (11 7 0)[001] symmetric tilt boundary", "method": "Plane-wave PAW DFT in our DFT code, at 0 K, without vibrations or spin–orbit coupling. The cell is a periodic bicrystal of 134 atoms, with two equivalent boundaries about 16 Å apart. r²SCAN relaxed its atoms (to 0.01 eV/Å, from a shaken start in place of the program's test for saddles) and its third vector, with the other two held at r²SCAN's bulk lattice. The boundary's energy is the bicrystal's excess over the perfect crystal, on the same k-points in the plane. The work of separation is the energy to part one boundary into two faces in the same repeat, so it has no plastic work and no larger reconstruction. The faces are as the cut leaves them, and may keep part of the boundary. r²SCAN relaxed the faces on a coarser mesh, and their energy is on the bicrystal's. The values in PBEsol and RPBE are single points on r²SCAN's structures, scaled evenly to each method's own bulk volume. The bicrystal's mesh has 56 k-points, a Gaussian smearing of 0.15 eV is extrapolated to none, and the smooth cutoff's middle is 450 eV in r²SCAN, 450 eV in PBEsol and 450 eV in RPBE. The search for lower electronic states was on for these energies.", "search": "Potentials only proposed the structures. 1,219 trials, many with annealing, varied the grains' slide and the boundary's number of atoms, in one coincidence cell alone. Most ran on the learned potential NEP89, and the learned potential PET-MAD ranked the best. The first two searches, which were independent, ended on the same energy. r²SCAN relaxed 3 candidates, and this is the lowest that ended soundly, or the simplest within 0.003 J/m² plus 0.7% of it. The cut is the weakest that the potential found among 105 flat and wavy ones, with the two weakest compared in r²SCAN.", "lab_check": "This sort missed its lab check, of clean boundaries in metals. The median of three of our higher-energy boundaries stood for a polycrystal. The energies were measured hot, and ours are at 0 K. Works of separation are unchecked.", "our_tests": "These are of samples from all our crystals. Of 62 boundaries searched again, about three times as long and from other seeds, 4 fell by 3 to 5% in energy and no other by over 1%. In 30, grains 1.7 times as thick changed the energy by 1.3% on average (at most 6.5%), and the excess volume by 0.03 Å (10% of its mean). Relaxing 13 again, with no symmetry and the program's own tolerances and test for saddles, left 12 within 0.5%, while one grain of the other transformed. On six, VASP's r²SCAN was within 3% of our DFT code's in the work of separation, and in the energy within 4%, or 0.003 J/m² for a twin of 0.02.", "geometry": {"relation": "The upper grain is the lower one turned by 180° about the boundary's normal.", "disorientation_deg": 25.1, "lower_grain's_directions": {"x": "[001]", "y": "[7 -11 0]"}, "r²SCAN_lattice_constants_A": [3.151, 3.151, 3.151], "in_series": ["symmetric tilt about [001], at 64.9° (the tilt angle, which is 0° on (100))"]}, "boundary_energy_J_m2": {"r²SCAN": 2.021, "PBEsol": 1.965, "RPBE": 1.813}, "work_of_separation_J_m2": {"r²SCAN": 4.54, "PBEsol": 4.82, "RPBE": 3.91}, "agreement": "The methods agree on the sign of the boundary's energy, and span 10% of r²SCAN's value. The methods agree on the sign of the work of separation, and span 20% of r²SCAN's value.", "r²SCAN_plain_faces": {"about": "r²SCAN relaxed the perfect crystal's slab, 14 Å thick or more and in its smallest repeat, at the flat cut on this plane that the potential found weakest. Where the grains' planes differ, it's the mean of their two slabs. The work to those faces is the work of that cleaving less the boundary's energy.", "work_of_cleaving_the_perfect_crystal_J_m2": 6.57, "work_of_separation_to_those_faces_J_m2": 4.55}, "r²SCAN_form": {"about": "A bond joins atoms within 3.8 Å. An atom is disturbed if its nearest shells, of twelve or more atoms, lie, as a root mean square, over a tenth of the shortest bond from their places in either grain. A hole's radius is the distance from its middle to the nearest nucleus. Counts are for one boundary.", "excess_volume_A3_per_A2": 0.21, "repeat_in_coincidence_cells": 1, "repeat's_area_A2": 64.7, "the_boundary's_plane_is": "no mirror or glide plane", "disturbed_atoms_per_nm2": 29.4, "net_bonds_missing_per_nm2": 6.2, "bonds_cut_in_separation_per_nm2": 55.6, "shortest_distances_A": {"bicrystal": {"Mo–Mo": 2.43}, "bulk": {"Mo–Mo": 2.73}}, "roomiest_hole's_radius_A": {"bicrystal": 2.07, "bulk": 1.76}}, "r²SCAN_sites": {"about": "The 12 most disturbed of the boundary's unlike sites, and then the bulk's.", "columns": ["element", "height_over_the_boundary_A", "in_each_repeat", "bonds", "shortest_bond_A", "mean_bond_A", "voronoi_volume_A3", "bader_charge_e"], "rows": [["Mo", 0.0, 1, 12, 2.49, 2.86, 16.0, -0.08], ["Mo", 0.0, 1, 12, 2.46, 2.82, 15.3, -0.07], ["Mo", 0.0, 1, 16, 2.72, 3.13, 18.2, 0.1], ["Mo", 0.0, 1, 16, 2.69, 3.1, 17.6, 0.1], ["Mo", 1.07, 2, 13, 2.43, 2.89, 15.5, -0.07], ["Mo", 1.09, 2, 13, 2.46, 2.92, 15.9, -0.07], ["Mo", 0.0, 1, 14, 2.66, 2.94, 16.0, -0.02], ["Mo", 1.35, 2, 14, 2.67, 3.0, 17.4, 0.06], ["Mo", 1.31, 2, 14, 2.65, 2.97, 16.9, 0.06], ["Mo", 2.03, 2, 13, 2.46, 2.86, 15.2, -0.05], ["Mo", 2.1, 2, 13, 2.49, 2.88, 15.5, -0.05], ["Mo", 2.27, 2, 14, 2.61, 2.92, 15.8, 0.0], ["Mo", "bulk", null, 14, 2.73, 2.91, 15.6, 0.0]]}, "r²SCAN_other_forms": [{"repeat_in_coincidence_cells": 1, "boundary_energy_J_m2": 2.06, "excess_volume_A3_per_A2": 0.22}, {"repeat_in_coincidence_cells": 1, "boundary_energy_J_m2": 2.185, "excess_volume_A3_per_A2": 0.23}], "r²SCAN_structure": {"about": "The relaxed bicrystal, in Cartesian Å. One boundary lies at z = 16.40, and the other at about 0.", "cell": [[3.151, 0.0, 0.0], [1.575, 20.541, 0.0], [0.0, 0.0, 32.802]], "atoms": ["Mo 0.79 1.55 0.00", "Mo 2.36 10.71 0.00", "Mo 3.94 19.87 0.00", "Mo 0.79 8.53 0.00", "Mo 2.36 17.66 0.00", "Mo 3.36 13.02 1.07", "Mo 1.78 3.84 1.09", "Mo 1.83 15.17 1.31", "Mo 3.39 6.01 1.35", "Mo 3.73 17.39 2.03", "Mo 2.10 8.22 2.10", "Mo 2.17 19.65 2.27", "Mo 3.65 10.40 2.49", "Mo 2.10 1.22 2.59", "Mo 1.95 12.54 3.11", "Mo 0.40 3.36 3.18", "Mo 3.55 14.75 3.58", "Mo 1.96 5.56 3.65", "Mo 2.06 16.92 4.07", "Mo 3.59 7.71 4.18", "Mo 3.65 19.15 4.48", "Mo 2.02 9.90 4.71", "Mo 0.48 0.75 4.88", "Mo 3.58 12.08 5.23", "Mo 2.03 2.89 5.35", "Mo 2.01 14.27 5.72", "Mo 0.44 5.06 5.83", "Mo 3.61 16.45 6.22", "Mo 2.01 7.23 6.35", "Mo 2.05 18.64 6.66", "Mo 3.59 9.42 6.86", "Mo 2.05 0.25 7.10", "Mo 2.01 11.60 7.38", "Mo 0.46 2.40 7.54", "Mo 3.59 13.79 7.89", "Mo 2.02 4.57 8.02", "Mo 2.02 15.97 8.38", "Mo 3.59 6.75 8.51", "Mo 3.61 18.14 8.86", "Mo 2.01 8.94 9.02", "Mo 2.05 20.29 9.30", "Mo 3.59 11.13 9.54", "Mo 2.05 1.90 9.75", "Mo 2.01 13.31 10.05", "Mo 0.46 4.09 10.18", "Mo 3.59 15.48 10.57", "Mo 2.01 6.27 10.68", "Mo 2.03 17.65 11.05", "Mo 3.58 8.46 11.17", "Mo 3.63 19.79 11.52", "Mo 2.02 10.64 11.69", "Mo 0.50 1.39 11.92", "Mo 3.59 12.83 12.22", "Mo 2.06 3.62 12.33", "Mo 1.96 14.98 12.75", "Mo 3.55 5.79 12.83", "Mo 3.55 17.18 13.22", "Mo 1.95 8.00 13.29", "Mo 2.10 19.32 13.81", "Mo 3.65 10.14 13.91", "Mo 2.17 0.89 14.14", "Mo 2.10 12.32 14.30", "Mo 0.58 3.15 14.37", "Mo 3.39 14.53 15.05", "Mo 1.83 5.37 15.09", "Mo 1.78 16.70 15.32", "Mo 3.36 7.52 15.33", "Mo 2.36 9.83 16.40", "Mo 0.79 0.67 16.40", "Mo 3.94 12.01 16.40", "Mo 2.36 2.89 16.40", "Mo 3.94 19.00 16.40", "Mo 1.36 7.52 17.47", "Mo 2.94 16.70 17.49", "Mo 2.89 5.37 17.71", "Mo 1.33 14.53 17.75", "Mo 1.00 3.15 18.43", "Mo 2.63 12.32 18.50", "Mo 2.56 0.89 18.67", "Mo 1.08 10.14 18.90", "Mo 2.63 19.32 18.99", "Mo 2.78 8.00 19.51", "Mo 4.33 17.18 19.58", "Mo 1.18 5.79 19.98", "Mo 2.76 14.98 20.05", "Mo 2.67 3.62 20.47", "Mo 1.14 12.83 20.58", "Mo 1.07 1.39 20.88", "Mo 2.71 10.64 21.11", "Mo 4.25 19.79 21.28", "Mo 1.14 8.46 21.63", "Mo 2.70 17.65 21.75", "Mo 2.71 6.27 22.12", "Mo 4.29 15.48 22.23", "Mo 1.12 4.09 22.62", "Mo 2.71 13.31 22.75", "Mo 2.68 1.90 23.06", "Mo 1.14 11.13 23.26", "Mo 2.68 20.29 23.50", "Mo 2.72 8.94 23.78", "Mo 4.27 18.14 23.94", "Mo 1.14 6.75 24.29", "Mo 2.70 15.97 24.42", "Mo 2.70 4.57 24.78", "Mo 1.14 13.79 24.91", "Mo 1.12 2.40 25.26", "Mo 2.72 11.60 25.42", "Mo 2.68 0.25 25.70", "Mo 1.14 9.42 25.95", "Mo 2.68 18.64 26.15", "Mo 2.71 7.23 26.45", "Mo 4.27 16.45 26.58", "Mo 1.13 5.06 26.97", "Mo 2.71 14.27 27.08", "Mo 2.70 2.89 27.45", "Mo 1.14 12.08 27.57", "Mo 1.10 0.75 27.92", "Mo 2.71 9.90 28.09", "Mo 4.22 19.15 28.32", "Mo 1.14 7.71 28.62", "Mo 2.67 16.92 28.73", "Mo 2.76 5.56 29.15", "Mo 1.18 14.75 29.23", "Mo 1.18 3.36 29.62", "Mo 2.78 12.54 29.69", "Mo 2.63 1.22 30.21", "Mo 1.08 10.40 30.31", "Mo 2.56 19.65 30.54", "Mo 2.63 8.22 30.70", "Mo 4.15 17.39 30.77", "Mo 1.33 6.01 31.45", "Mo 2.89 15.17 31.49", "Mo 2.94 3.84 31.72", "Mo 1.36 13.02 31.73"]}, "run_times": ["search for the boundary's low forms, on the learned potential NEP89 (in LAMMPS) and the learned potential PET-MAD, 2 runs: 492 to 508 s each on 16 vCPUs (AMD EPYC).", "r²SCAN relaxation of the bulk, in our DFT code (1 atoms): 12 s on 16 vCPUs (AMD EPYC).", "r²SCAN relaxation of one form of the boundary, with single points of it and of the perfect crystal, in our DFT code, 3 runs (134 to 138 atoms): 517 to 787 s each on 32 vCPUs (AMD EPYC, Intel Xeon).", "r²SCAN single points of the bicrystal and the perfect crystal, in our DFT code, 4 runs (134 to 138 atoms): 120 to 181 s each on one H100.", "search for the weakest cut, on the learned potential PET-MAD (134 atoms): 75 s on 16 vCPUs (Intel Xeon).", "r²SCAN relaxation and single point of the cleaved cell, in our DFT code, 2 runs (134 atoms): 2,746 to 3,676 s each on 32 vCPUs (AMD EPYC, Intel Xeon).", "PBEsol relaxation of the bulk, in our DFT code (1 atoms): 13 s on 16 vCPUs (AMD EPYC).", "PBEsol single points of the bicrystal and the perfect crystal, in our DFT code (134 atoms): 55 s on one H100.", "PBEsol single point of the cleaved cell, in our DFT code (134 atoms): 1,464 s on 32 vCPUs (AMD EPYC).", "RPBE relaxation of the bulk, in our DFT code (1 atoms): 13 s on 16 vCPUs (AMD EPYC).", "RPBE single points of the bicrystal and the perfect crystal, in our DFT code (134 atoms): 54 s on one H100.", "RPBE single point of the cleaved cell, in our DFT code (134 atoms): 1,748 s on 32 vCPUs (AMD EPYC).", "search for the perfect crystal's weakest flat cut, on the learned potential PET-MAD (58 atoms): 25 s on 8 vCPUs (AMD EPYC).", "r²SCAN relaxation and single point of the cleaved cell, in our DFT code (58 atoms): 41 s on one H100."]}